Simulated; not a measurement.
{"material": "monolayer arsenene on Ni(111)", "family": "contacts to monolayer semiconductors", "design": {"channel": "arsenene", "contact": "Ni", "face": null}, "method": "r²SCAN+rVV10 with PAW at 420 eV and 0.1 eV of Gaussian smearing relaxes one sheet on a slab at least 6.5 Å thick, from a structure that the learned potential PET-MAD has chosen and relaxed. A metal's values are the mean of two thicknesses. The free sheet's band edges are HSE06's, with spin–orbit shifts from r²SCAN in VASP.", "check_against_measurements": {"summary": "Against published spectra of 18 monolayers on clean conductors (such as those of Bruix et al.), hole barriers were 0.20 eV off (root mean square, and 0.64 at worst), and the change from one channel to another 0.13 eV off, while three monolayer transistors' electron barriers (Xing et al. and Liu et al.) were 0.16 to 0.63 eV under the calculated ones. The change from one contact to another is much less sure: in those spectra it was 0.23 eV off, no better than predicting no change (0.20), and in devices, mostly of thicker flakes that were calculated as one sheet, it was 0.34 eV off against 0.42, a gain that rests on one laboratory's series, with only 5 of 14 large calculated changes measured at half their size or more. One more measured contact gave no result, as its relaxation didn't settle. A later comparison, with one spectrum each of MoSSe, WSSe, PtTe₂, phosphorene, arsenene and PbI₂ (such as that of Sakano et al.), was worse: their hole barriers were 0.38 eV off (0.73 for phosphorene), and a change of channel 0.41 eV, against 0.73 for predicting none. Beyond those, only the dichalcogenides of Mo and W, PtSe₂, InSe and GaSe were compared. The other properties, the metallic compounds and most of the other contacts weren't.", "properties": {"electron barrier": {"bar": "missed, with an error of 0.23 eV in a change of contact in spectra, against 0.20 for predicting no change, though it met the bar in devices and, over all the spectra, for a change of channel", "least_change_taken_as_resolved": "0.45 eV"}, "hole barrier": {"bar": "missed, with an error of 0.23 eV in a change of contact in spectra, against 0.20 for predicting no change, though it met the bar in devices and, over all the spectra, for a change of channel", "least_change_taken_as_resolved": "0.45 eV"}}, "failed": {"a barrier's change between two contacts, against spectra": "an error in a change of 0.23 eV, against a bar of 0.40 and 0.20 for predicting no change, though it beat that against devices"}}, "no_result": "The electrons did not reach self-consistency.", "run_times": ["starting structure from the learned potential PET-MAD, 2 runs (113 to 132 atoms): 106 to 199 s each on 16 vCPUs (AMD EPYC, Intel Xeon).", "r²SCAN+rVV10 relaxation in our DFT code, 2 runs (113 to 132 atoms): 2,368 to 2,509 s each on 60 vCPUs (AMD EPYC).", "r²SCAN+rVV10 single point in our DFT code, 2 runs (113 to 132 atoms): 1,616 to 9,112 s each on 60 vCPUs (AMD EPYC).", "r²SCAN+rVV10 single points on the whole and its two parts in our DFT code, with no result: 3,667 s on 60 vCPUs (AMD EPYC).", "r²SCAN+rVV10 single points on the whole and its two parts in our DFT code (132 atoms): 2,007 s on 60 vCPUs (AMD EPYC)."]}